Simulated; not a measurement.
{"formula": "Cu2ZnSiTe2Se2", "space_group": "Fmm2", "property": "band gap under pressure", "method": {"name": "r²SCAN, from cells of slightly less and more volume with the shape and atoms relaxed, at 0 K", "program": "dft", "known_error": "In our tests of r²SCAN on nine mostly stiff crystals without moments, the gap's dE/d ln V was on average 1.0 eV from the measured one and its dE/dP 7 meV per GPa, though a soft crystal's error per GPa can be many times that."}, "notes": ["The slopes leave out spin–orbit coupling, which can change them.", "The remaining notes are on the crystal's structure and ground state.", "r²SCAN puts Cu's and Ag's filled d levels too high, so such a compound's gap is typically 0.6 to 1.1 eV too narrow, and can close."], "structure": {"cell": {"a": 8.094, "b": 8.215, "c": 11.456}, "sites": [["Cu", "8b", 0.25, 0.25, 0], ["Zn", "4a", 0, 0, 0.2297], ["Si", "4a", 0, 0, 0.7298], ["Te", "8c", 0, 0.2421, 0.8653], ["Se", "8d", 0.2351, 0, 0.6103]], "relaxed_in": "r²SCAN", "starting_structure": "a calculated one from the Open Quantum Materials Database"}, "values": {"gap_slope_with_pressure_meV_per_GPa": 20.4, "gap_slope_with_log_volume_eV": -1.27, "least_direct_gap_slope_with_log_volume_eV": -1.61, "hydrostatic_bulk_modulus_GPa": 62.5}, "ground_state": {"method": "r²SCAN", "program": "dft", "energy_above_hull_meV_per_atom": 48, "band_gap_eV": 0.35, "band_gap_with_spin_orbit_eV": 0.3, "magnetic_order": "none"}, "notes_on_the_results": {"notes": ["With 1% less and more volume (steps of 0.01 in ln V), and the shape and atoms relaxed, the pressure changes by +0.64 and −0.61 GPa, which is a bulk modulus of 62.5 GPa. Each 1% of volume changes a by 0.36%, b by 0.32% and c by 0.32%.", "The r²SCAN gap changes by +14 meV when squeezed and by −12 meV when stretched, so dE/d ln V is −1.27 eV and dE/dP is 20.4 meV per GPa.", "The least direct gap changes by +17 meV when squeezed and by −15 meV when stretched, so its dE/d ln V is −1.61 eV and its dE/dP is 25.7 meV per GPa."]}, "run_times": {"this_property": ["r²SCAN relaxation in a fixed cell, 6 runs (8 atoms, 200 k-points): from 11 s (1 step) to 33 s (6 steps) on 16 vCPUs (AMD EPYC), summing to 1.9 min.", "r²SCAN single point with band energies, 3 runs (8 atoms, 128 k-points, bands at 33 k-points): 17 to 20 s each on 4 vCPUs (AMD EPYC), summing to 55 s.", "Together these used 34 vCPU-minutes."]}}